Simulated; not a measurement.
{"formula": "VRuP", "space_group": "P2_1/m", "property": "band gap", "method": {"name": "HSE06, without phonons or spin–orbit coupling", "program": "dft", "known_error": "In our tests HSE06 closed several narrow gaps, of up to 0.3 eV, and an optical one of 0.75 eV. A zero can also be false where the real crystal has a lower symmetry."}, "notes": ["The run keeps the crystal's symmetry, so it could miss a gap that needs orbitals or charges to order.", "The remaining notes are on the crystal's structure and ground state.", "r²SCAN can give a metal moments that are too large, or that the real one lacks, and can choose the wrong order.", "r²SCAN's large moments on V made several metals' volumes over 5% too large in our tests."], "caution": "The crystal's structure or ground state is in some doubt; see the notes after the results.", "values": {"band_gap_eV": 0.0}, "structure": {"cell": {"a": 6.06, "b": 3.762, "c": 10.478, "beta": 91.51}, "sites": [["V", "2e", 0.0164, 0.25, 0.2123], ["V", "2e", 0.5345, 0.25, 0.1193], ["V", "2e", 0.6593, 0.25, 0.4219], ["Ru", "2e", 0.0263, 0.25, 0.5894], ["Ru", "2e", 0.1541, 0.25, 0.9647], ["Ru", "2e", 0.6385, 0.25, 0.7056], ["P", "2e", 0.2454, 0.25, 0.4111], ["P", "2e", 0.2727, 0.25, 0.7558], ["P", "2e", 0.767, 0.25, 0.9139]], "relaxed_in": "r²SCAN", "starting_structure": "a calculated one from the Alexandria database"}, "ground_state": {"method": "r²SCAN", "program": "dft", "energy_above_hull_meV_per_atom": 40, "band_gap_eV": 0.0, "magnetic_order": "antiferromagnetic", "kind_of_order_is_decided_in_this_method": false}, "notes_on_the_results": {"notes": ["The remaining notes are on the crystal's structure and ground state.", "The crystal lies 40 meV per atom above another structure of this formula, one built by analogy with a form of TaRuP, in space group Pnma.", "The magnetic order is undecided, since the lowest states are too close to rank with confidence."]}, "run_times": {"this_property": ["HSE06 single point with band energies (36 atoms, 30 k-points, bands at 14 k-points, spin-polarised): 6.8 min on 32 vCPUs (Intel Xeon).", "HSE06 single point (36 atoms, 30 k-points, spin-polarised): 3.3 min on 32 vCPUs (Intel Xeon).", "Together these used 5.4 vCPU-hours."]}}